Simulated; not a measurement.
{"formula": "LiTi2(PO4)3", "space_group": "R-3c", "property": "relaxed structure and formation energy", "method": {"name": "r²SCAN", "program": "dft", "known_error": "On oxides and halides in our tests, it missed measured formation enthalpies by 0.07 eV per atom and volumes by 1% on average. Its competing phases and elements may have used any of our builds. Put on one zero, their energies agreed within 0.13 meV per atom in nine of ten, but about one magnetic run in fifty ended in another state."}, "notes": ["A learned potential took the relaxation's first steps, and DFT finished it. No distortion of lower symmetry was looked for, except any that an order of spins or orbitals brings, so the crystal may be unstable against one.", "The hull is built from a list of measured and predicted phases of these elements, in the same method. Most of those were relaxed by a learned potential and then loosely by DFT, which in a few left the potential's cell as it was.", "In our tests the cohesive energies of 22 transition metals missed by 0.4 eV per atom on average, and a compound carries its elements' errors in proportion.", "A label such as O1 counts that element's sites, in the structure's order.", "Through its 6 O, Li shares faces with 2 Ti, and corners with 6 P. Through its 6 O, Ti shares a face with 1 Li, and corners with 6 P. Through its 4 O, P shares corners with 2 Li and 4 Ti.", "The formation energy is relative to bcc Li, ω-Ti (lower in r²SCAN than its usual form), black P (measured enthalpies usually start from red P or else from white P, which lies higher) and O₂ molecules.", "The gap in r²SCAN is typically 20 to 30% too narrow, by our tests."], "structure": {"cell": {"a": 8.546, "c": 20.785}, "sites": [["Li", "6b", 0, 0, 0], ["Ti", "12c", 0, 0, 0.1409], ["P", "18e", 0.2909, 0, 0.25], ["O", "36f", 0.0009, 0.1878, 0.1899], ["O", "36f", 0.0233, 0.1879, 0.9203]], "relaxed_in": "r²SCAN", "before_relaxation": {"source": "a measured one from the Crystallography Open Database", "space_group": "R-3c", "cell": {"a": 8.511, "c": 20.843}, "sites": [["Li", "6b", 0, 0, 0], ["Ti", "12c", 0, 0, 0.1421], ["P", "18e", 0.2903, 0, 0.25], ["O", "36f", 0.004, 0.189, 0.1901], ["O", "36f", 0.0243, 0.1884, 0.919]]}}, "values": {"formation_energy_eV_per_atom": -2.773, "energy_above_hull_meV_per_atom": 0, "cohesive_energy_eV_per_atom": 5.84, "band_gap_eV": 3.0, "gap_is_direct": true, "least_direct_gap_eV": 3.0, "density_g_per_cm3": 2.94, "volume_Å3_per_atom": 12.17, "magnetic_order": "none", "dimensions_of_bonding": 3, "is_polar": false, "nearest_neighbours_Å": {"P–O": 1.53, "Ti–O": 1.9, "Li–O": 2.25}, "neighbours": {"Li": "6 O at 2.25 Å", "Ti": "6 O (3 at 1.90 and 3 at 1.98 Å) [TiO₆ octahedron, angles 83 to 95°]", "P": "4 O at 1.53 Å", "O1": "1 P at 1.53 Å and 1 Ti at 1.90 Å (P–O–Ti 158°)", "O2": "1 P at 1.53 Å, 1 Ti at 1.98 Å (P–O–Ti 137°) and 1 Li at 2.25 Å"}, "shortest_distances_of_other_pairs_Å": {"Li–Ti": 2.93}, "lowest_mixture_of_other_formulas": [{"formula": "TiP2O7", "space_group": "P2_1/c", "share_of_atoms": 0.556, "formation_energy_eV_per_atom": -2.691, "structure_is_by_analogy": true}, {"formula": "LiTiO(PO4)", "space_group": "Pnma", "share_of_atoms": 0.444, "formation_energy_eV_per_atom": -2.842, "structure_is_from": "the Materials Project"}], "energy_above_that_mixture_meV_per_atom": -14}, "measured": ["Measured at an unlisted temperature: a = 8.511 Å and c = 20.843 Å (Aatiq et al., Journal of Materials Chemistry 12, 2971, 2002; COD 7222155). The relaxed volume is 0.5% larger. In the measured cell, the relaxed fractional coordinates put every atom within 0.03 Å of its measured place.", "Measured: volume 12.11 Å³/atom (diffraction)."], "notes_on_the_results": {"notes": ["Another structure of this formula, one from the Materials Project in space group Pna2_1, lies 1 meV per atom above the crystal, which counts as a tie, and has nearly the same volume.", "The relaxed crystal is itself among the listed phases, one from the Materials Project, and the Materials Project or the COD lists a sample in its space group.", "No moments survive from a start with parallel spins.", "The band gap is direct, at Γ. The conduction bands are as low at a point near k = (0, 0, 0.4), to within 0.01 eV. Here k is in the reciprocal axes of the conventional cell."]}, "run_times": {"relaxation_and_ground_state": ["The learned potential PET-MAD, first guess at the structure, which DFT may not use (36 atoms): 10 s on 4 vCPUs (Intel Xeon).", "r²SCAN single point (36 atoms, 3×3×3 k-mesh, spin-polarised): 21 s on 4 vCPUs (AMD EPYC).", "r²SCAN single point (36 atoms, 108 k-points): 15 s on 16 vCPUs (AMD EPYC).", "r²SCAN relaxation (36 atoms, 3×3×3 k-mesh, 5 steps): 10 s on 16 vCPUs (AMD EPYC).", "r²SCAN single point with band energies, 2 runs (36 atoms, 3×3×3 k-mesh): 10 s (bands at 10 k-points) and 14 s (bands at 36 k-points) on 16 vCPUs (AMD EPYC).", "Together these used 15 vCPU-minutes."]}}